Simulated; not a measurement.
{"formula": "MgCrSi4O10", "space_group": "P4/ncc", "property": "Bader charges", "method": {"name": "r²SCAN+U (U = 1 eV on Cr), with Bader's analysis of the density", "program": "our DFT code", "known_error": "In our tests on over 100 crystals, our DFT code's and VASP's mean charges of an element differed by 0.01 e in the median, and by about 0.3 e at most, in perchlorates, where our DFT code's match a calculation with all the electrons."}, "notes": ["Sites are numbered by element in the order of the structure's list, and are given only where an element's atoms differ by 0.05 e or more.", "A Bader charge is not an oxidation state: in a salt it's usually smaller, and in an alloy it also counts how the atoms share the space.", "Our own script averages the atoms' charges, and gives any maximum of the density on a bond between two like atoms of a non-metal or metalloid to those atoms.", "The remaining notes are on the crystal's structure and ground state.", "In our tests on oxides, the gap in r²SCAN with a U missed measured ones by 0.5 eV on average, and was about as often too wide as too narrow.", "r²SCAN+U can choose the wrong magnetic order, or give one to a crystal that really has none."], "caution": "The crystal's structure or ground state is in some doubt; see the notes after the results.", "structure": {"origin_choice": 2, "cell": {"a": 7.235, "c": 14.729}, "sites": [["Mg", "4b", 0.75, 0.25, 0], ["Cr", "4c", 0.25, 0.25, 0.0693], ["Si", "16g", 0.0103, 0.5888, 0.1443], ["O", "8f", 0.5579, 0.4421, 0.25], ["O", "16g", 0.0002, 0.1909, 0.8757], ["O", "16g", 0.0178, 0.6648, 0.4253]], "relaxed_in": "r²SCAN+U (U = 1 eV on Cr)", "starting_structure": "a calculated one from the Materials Project"}, "values": {"mean_charges_e": {"Mg": 1.79, "Cr": 1.48, "Si": 3.35, "O": -1.67}, "charges_of_unlike_sites_e": {"O1": -1.7, "O2": -1.71, "O3": -1.61}, "mean_basin_volumes_Å3": {"Mg": 5.2, "Cr": 14.6, "Si": 2.7, "O": 16.2}}, "ground_state": {"method": "r²SCAN+U", "program": "our DFT code", "energy_above_hull_meV_per_atom": 55, "magnetic_order": "antiferromagnetic", "kind_of_order_is_decided_in_this_method": false}, "notes_on_the_results": {"notes": ["The remaining notes are on the crystal's structure and ground state.", "The lowest calculated mixture of competing phases rests on the fitted energy of Cr, with which that metal's compounds are usually off by 0.1 eV for each of its atoms, and seldom by over 0.3. Alloys and other metal-rich compounds of Cr are left out in r²SCAN+U, and one of them might lower the mixture.", "The magnetic order is undecided, since the lowest states are too close to rank with confidence.", "The gap depends on the order: in r²SCAN+U and on the same k-points, another state, with a net moment of 2.0 μB per formula unit, has a gap that is 0.12 eV narrower."]}, "run_times": {"this_property": ["Our DFT code, r²SCAN+U single point with Bader charges (64 atoms, 75 k-points, spin-polarised): 2.1 min on 16 vCPUs (AMD EPYC)."]}}